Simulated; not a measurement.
{"formula": "YScIrO6", "space_group": "P-31c", "property": "magnetic ordering temperature, exchange couplings and magnons", "method": {"name": "r²SCAN linear response, with a classical Monte Carlo", "program": "The DFT code and UppASD 6.0.2", "known_error": "On insulators it came within a fifth of the measured ordering temperature for 10 of 16 in our first test, but within a quarter for only 3 of 11 in a second, where it gave 0.5 to 5 times the measured one."}, "notes": ["These values belong to the calculated collinear order, which may well not be the real one, and another order would have others.", "The spins are turned slightly, with all the electrons free to relax, and the energy is mapped on E = −Σ J e·e over pairs of unit vectors, so a positive J favours parallel spins.", "The response is on a k-mesh of 72 points, with 372 empty bands and a smearing of 0.05 eV.", "The model leaves out anisotropy, which can hold a collinear order against a small gain.", "The Curie–Weiss temperature is much rougher than an ordering temperature, and can have the wrong sign where couplings compete.", "A coupling's neighbours are the number of such pairs that an atom of its first site has, on average.", "With the same couplings, quantum spins S would have mean-field and Curie–Weiss temperatures (S + 1)/S times as large as these classical ones.", "The values leave out spin–orbit coupling.", "The remaining notes are on the crystal's structure and ground state.", "With spin–orbit coupling a gap in r²SCAN is usually too narrow, so it needn't be nearer the real one than the gap without.", "The magnetic orders were compared without spin–orbit coupling, which is strong on Ir, and can change which is lowest.", "r²SCAN can choose the wrong magnetic order, or give one to a crystal that really has none."], "caution": "Some of these results are doubtful; see the notes after them.", "structure": {"cell": {"a": 5.24, "c": 9.632}, "sites": [["Y", "2b", 0, 0, 0], ["Sc", "2c", "1/3", "2/3", 0.25], ["Ir", "2d", "2/3", "1/3", 0.25], ["O", "12i", 0.0241, 0.3661, 0.638]], "relaxed_in": "r²SCAN", "starting_structure": "a calculated one from the Alexandria database"}, "values": {"neel_temperature_K": null, "mean_field_temperature_K": null, "curie_weiss_temperature_K": -259, "model_keeps_the_order": false, "magnon_bandwidth_meV": null, "mean_spins_with_what_they_induce_μB": {"Ir": 2.83}, "chief_couplings": [{"pair": "Ir–Ir", "distance_Å": 5.24, "neighbours": 6, "spins": "67% opposed", "J_meV": -7.0}, {"pair": "Ir–Ir", "distance_Å": 5.69, "neighbours": 4, "spins": "half opposed", "J_meV": -3.8}, {"pair": "Ir–Ir", "distance_Å": 5.69, "neighbours": 2, "spins": "opposed", "J_meV": -2.7}, {"pair": "Ir–Ir", "distance_Å": 7.73, "neighbours": 6, "spins": "parallel", "J_meV": -0.6}]}, "ground_state": {"method": "r²SCAN", "program": "dft", "energy_above_hull_meV_per_atom": 29, "magnetic_order": "antiferromagnetic", "kind_of_order_is_decided_in_this_method": false}, "notes_on_the_results": {"notes": ["In this calculation it is an insulator. The moment on O (0.18 μB) counts as induced, and not as a spin.", "All of one atom's couplings add up to: Ir +12.0 meV. In such a sum each counts as positive where it favours this order. The model fades them out between 7 and 14 Å, and each sum is of the faded ones, though the chief couplings are given whole. Pairs that the crystal's symmetry relates have different couplings in this order, which no Heisenberg model on a rigid lattice would give. The couplings are therefore averaged, and then add up to: Ir +17.9 meV. In the model, parallel spins lie 42 meV per spin above this order, with the structure held.", "Cooled in UppASD, the model ends in a spiral or canted state, 1.7 meV per spin below this order. That gain is 15.9% of the cooled state's energy. In that state the Ir–Ir pairs at 5.24 Å that are parallel in this order have a mean cosine of −0.81, and the Ir–Ir pairs at 5.24 Å that are opposed in this order have a mean cosine of −0.31. That is for the averaged couplings. With those that were calculated, a small turn lowers this order's energy markedly, so a canted state or another order may lie lower.", "In a classical Monte Carlo (UppASD) the cooled state orders at 26 K, against 82 K in mean field. Since that state isn't the collinear order that was calculated, neither of its temperatures is given as a value. Couplings from small turns may not hold so far from the calculated order, so they suggest only that turning some spins would lower it.", "The remaining notes are on the crystal's structure and ground state.", "The magnetic order is undecided, since the states that were compared may fill their orbitals differently.", "The ground state's band edges weren't searched for again with spin–orbit coupling, so its gap with that may be too wide.", "Without a U, the gap in r²SCAN of a compound with moments on an open d shell can be several times too narrow."]}, "run_times": {"this_property": ["r²SCAN single point (36 atoms, 45 k-points, spin-polarised, light settings): 20 s on 16 vCPUs (AMD EPYC).", "r²SCAN single point with exchange couplings (36 atoms, 72 k-points, spin-polarised): 20 min on 16 vCPUs (AMD EPYC).", "UppASD, classical Heisenberg Monte Carlo temperature scan with the model's ground state (4 spins and 196 couplings per cell, supercells of some thousands of spins): 1.9 min on 16 vCPUs (AMD EPYC).", "Together these used 5.8 vCPU-hours."]}}